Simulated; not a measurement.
{"formula": "Ba5Ta2O10", "space_group": "Cmc2_1", "property": "vacancy", "of": {"defect": "Ta vacancy", "charge": 0}, "method": {"name": "r²SCAN supercell, relaxed in a fixed cell", "program": "dft", "known_error": "In 25 pure metals the vacancy's energy was 0.3 eV from the measured one on average and up to 1.1 eV off, and five vacancies other than O's in compounds with a gap were 0.2 to 1.1 eV too low; no alloy or metallic compound was checked, and of magnetic compounds only two oxides, whose O vacancies were 0.3 and 0.9 eV too high."}, "notes": ["Only the neutral defect was calculated, though in a crystal with a gap a charged one may cost less.", "An element's sites are numbered in the order in which the structure lists them.", "The values leave out spin–orbit coupling.", "The remaining notes are on the crystal's structure and ground state.", "In a wide-gap oxide of Ti, V, Nb, Ta, Mo or W, the gap in r²SCAN is typically 0 to 15% below the measured edge of absorption, by our tests."], "values": {"formation_energy_with_its_atom_put_in_its_element_eV": null, "element_as": null, "change_of_net_moment_muB": null}, "structure": {"cell": {"a": 6.058, "b": 10.594, "c": 18.192}, "sites": [["Ba", "4a", 0, -0.0014, 0], ["Ba", "4a", 0, 0.0067, 0.2686], ["Ba", "4a", 0, 0.3138, 0.1122], ["Ba", "4a", 0, 0.3256, 0.8854], ["Ba", "4a", 0, 0.3442, 0.6567], ["Ta", "4a", 0, 0.3328, 0.4637], ["Ta", "4a", 0, 0.3434, 0.3033], ["O", "4a", 0, 0.0718, 0.1334], ["O", "4a", 0, 0.1941, 0.3734], ["O", "4a", 0, 0.475, 0.5259], ["O", "4a", 0, 0.4863, 0.7651], ["O", "8b", 0.2198, 0.4078, 0.3882], ["O", "8b", 0.2299, 0.2368, 0.5094], ["O", "8b", 0.2389, 0.2851, 0.2451]], "relaxed_in": "r²SCAN", "starting_structure": "a guess, made by putting other elements into another crystal's structure, and relaxing or resizing it with learned potentials"}, "ground_state": {"method": "r²SCAN", "program": "dft", "energy_above_hull_meV_per_atom": 5, "magnetic_order": "none"}, "notes_on_the_results": {"notes": ["Its energy isn't settled. The crystal itself has a lower form, into which the defect lets it relax. With the atom put back, the supercell of 102 atoms relaxes to 3 meV per atom under the crystal, or 0.31 eV in all. There O has moved furthest, by 0.39 Å, and to within 0.1 Å the space group is Cc. In a supercell of 102 atoms that repeats every 10.5 Å, the calculation gave 14.43 eV for the vacancy on Ta1, against bcc Ta (space group Im-3m). The vacancy is set against the supercell relaxed without it, which lies 0.31 eV under the undistorted crystal. The cell's net moment changed by 1.00 μB. A lone vacancy's energy in this crystal may be very different, so nothing here counts as a value. A learned potential (PET-OMat) finds the crystal itself ready to distort, as DFT does, so DFT started from the undistorted crystal. There was no general search for other minima, and one may be lower. Ten further starting structures for DFT, on one of the sites, had a new bond or two between the vacancy's anions, or one anion moved into the empty site. One of the second kind gave the lowest form. Its lead over the other forms may include the crystal's own gain. Such a starting structure might lower another site too."]}, "run_times": {"this_property": ["The learned potential PET-OMat, relaxations of a supercell with a vacancy (101 atoms, 2 defect positions): 3.4 min on 16 vCPUs (AMD EPYC).", "r²SCAN relaxation in a fixed cell, 25 runs (3 k-points): from 40 s (102 atoms, 11 steps) to 4.5 min (101 atoms, spin-polarised, 24 steps) on 16 vCPUs (AMD EPYC), summing to 43 min.", "r²SCAN single point, 26 runs: from 16 s (34 atoms, 48 k-points) to 4.1 min (101 atoms, 16 k-points, spin-polarised) on 16 vCPUs (AMD EPYC), summing to 28 min.", "r²SCAN single point (34 atoms, 9 k-points): 15 s on 4 vCPUs (AMD EPYC).", "Together these used 20 vCPU-hours.", "Its runs, timed or not, include those on the perfect crystal, but not any shared ones behind its element's energy."]}}